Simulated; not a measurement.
{"formula": "LaRh2Zn2B", "space_group": "P4/mmm", "property": "barrier to an atom's migration", "of": {"atom": "Rh", "mechanism": "interstitial", "path": "the easiest"}, "method": {"name": "r²SCAN in a supercell, on paths from nudged elastic bands in the learned potential PET-MAD", "program": "The DFT code, with UPET 0.3.1 and ASE 3.30 for the paths", "known_error": ""}, "notes": ["The barrier is the least energy, above the lowest form of one isolated interstitial, at which the hops that were found join into an endless path. The energy to make the interstitial, its binding to other defects, and zero-point motion are left out.", "The supercell has 48 atoms and repeats every 10.1 Å, with the crystal's lattice held. The interstitial is neutral, since the crystal is a metal.", "The potential's own figures and the hops' lengths come from structures that the learned potential PET-MAD relaxed and DFT didn't. The potential was trained on r²SCAN.", "The search follows a limited number of forms and hops, and can miss a lower path.", "Fixed settings of the search for hops, unless a run says otherwise: BFGS relaxes the defect's forms to 0.015 eV/Å or for 150 steps, whichever comes first. Each hop is first relaxed halfway along, in up to 5 of the roomiest ways past the atoms in between. Only hops that may bear on a barrier, and a few more, get a band, by one of those ways. Another way gets one only if its middle lies below that band's top, so a lower way can be missed. A band starts with 5 to 9 images between its ends, and has springs of 1 eV/Å² and the improved tangent. FIRE moves it to 0.3 eV/Å or for 25 steps, and then, with its top image climbing and looser limits for the others, to 0.04 eV/Å or for 80 steps. A band that passes a resting place is split there. A top image that hasn't settled is then moved on its own, by BFGS. A hop is given up if its ends relax to other places, if over 0.12 eV/Å is left on its top image, or if an atom jumps over 2.2 Å between images. In a larger cell BFGS relaxes each form and saddle to 0.01 eV/Å or for 110 steps, with a saddle kept from moving along its unstable mode, or along its band if none is found. It counts as lost there if its fastest atom's distance to one of its 4 nearest neighbours changes by over 0.3 Å. Any band still running 120 minutes into the search is stopped, and so is any relaxation at 180 minutes.", "Fixed settings of the denser bands in PET-MAD: up to 12 hops that still have no saddle, and may decide the easiest path or the barrier that was asked for, get such bands from two starts, and keep the lower. Those have 7 to 35 images between their ends, whatever number the run has set, and springs of 5 eV/Å². FIRE moves them whole for up to 250 steps, and only then do their top images climb, by BFGS. They are given up 220 minutes into the search, and in this potential the search's other two limits on time are 180 minutes longer than usual.", "Fixed settings of DFT's correction of a hop: it takes up to 10 quasi-Newton steps, which start from the potential's force constants and move no atom over 0.2 Å. They end once the next is predicted to change the energy by under 0.02 eV, or 0.06 after the last that is allowed, and that change is added. A saddle whose first forces reach 0.15 eV/Å (rms) is also tested by a step off it, if any step is left."], "caution": "Some of these results are doubtful; see the notes after them.", "values": {"barrier_eV": 0.93, "path_crosses_the_crystal": "in the ab plane", "hops_calculated_in_DFT": [{"between": "two like interstitial sites", "length_Å": 2.81, "direction": "along ⟨110⟩", "saddle_above_the_lowest_form_eV": 0.93}], "neighbours_of_the_moving_atom": {"at_the_limiting_saddle": "1 B at 2.17 Å, 1 La at 2.29 Å and 2 Zn at 2.29 to 2.58 Å", "nearest_other_atom_there": "Rh at 2.71 Å", "nearest_B_there_had_they_not_moved": "2.54 Å"}, "by_the_learned_potential_alone": {"barrier_without_size_correction_eV": 0.54, "energies_along_the_limiting_hop_without_size_correction_eV": [0.0, 0.1, 0.28, 0.54, 0.3, 0.12, 0.01], "limiting_hop_bows_by_Å": 0.7}}, "structure": {"cell": {"a": 4.133, "c": 5.755}, "sites": [["La", "1a", 0, 0, 0], ["Rh", "2e", 0, 0.5, 0.5], ["Zn", "2h", 0.5, 0.5, 0.2267], ["B", "1b", 0, 0, 0.5]], "relaxed_in": "r²SCAN", "starting_structure": "a calculated one from the Alexandria database"}, "ground_state": {"method": "r²SCAN", "program": "dft", "energy_above_hull_meV_per_atom": 50, "magnetic_order": "none"}, "notes_on_the_results": {"notes": ["As the potential relaxes it in this supercell, without DFT, the interstitial is at (0.00, 0.50, 0.00), with 4 Zn at 2.47 to 2.53 Å and 2 La at 2.48 Å.", "The barrier isn't corrected for the strain between the defect and its periodic copies, which is often worth 0.1 eV. The potential's correction, from a cell of 288 atoms (16.5 Å), wasn't applied, since the potential misses r²SCAN's energy for a form or saddle here by over 0.2 eV. The potential's own barrier is about the same in both cells, at 0.54 and 0.53 eV.", "On the potential's interstitial and saddle, r²SCAN found forces of 0.12 eV/Å (rms). Relaxing them in r²SCAN moved atoms by up to 0.20 Å. That took 1 step for the interstitial and 1 step for the saddle.", "Of 10 candidate hops, the potential has a finished band for 7. The search dropped 3 of the 10 beforehand, for lying over about 5 eV halfway or for sliding to another resting place. With no correction for the cell's size, it has the limiting hop's top at 0.54 eV. The lowest hops that this calculation left to the potential are one in which 2 atoms move together, by 2.91 and 2.84 Å, with its top at 0.98 eV; one in which 2 atoms move together, by 4.09 and 2.84 Å, at 0.99 eV; one in which 2 atoms move together, by 4.09 and 4.03 Å, at 0.99 eV.", "Joining hops into one network in all three directions takes 1.84 eV, by a calculation that rests partly on structures which only the potential relaxed.", "In the supercell the potential has 0.54 eV for the saddle that limits its own easiest path, and on the same structures, with no atom moved, a second potential, PET-OMat, has 0.95 eV."]}, "run_times": {"this_property": ["The learned potential PET-MAD, relaxations and nudged elastic bands for an interstitial's hops, then single points of the smaller cell in PET-OMat (49 atoms, at least 7 paths, minima and saddles relaxed again with 289 atoms): 60 min on 16 vCPUs (AMD EPYC).", "The learned potential PET-MAD, finite-difference Hessian to precondition DFT's steps, 2 runs (49 atoms): 38 to 41 s each on 4 vCPUs (Intel Xeon).", "r²SCAN single point, 4 runs (49 atoms, 4×4×4 k-mesh): 39 to 49 s each on 16 vCPUs (AMD EPYC), summing to 2.9 min.", "Together these used 17 vCPU-hours."]}}